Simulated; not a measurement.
{"formula": "CuNb3O8", "space_group": "P2_1/c", "property": "relaxed structure and ground state", "method": {"name": "B3LYP", "program": "dft", "in_general": "The crystal is relaxed with density functional theory in a plane-wave PAW code, using B3LYP, a hybrid functional that was fitted to molecules, with a fifth of exact exchange, with spin. DFT starts from a learned potential's guess (PET-MAD or PET-OMat) where that lies near the starting structure, and from the starting structure too where the guess goes far. A few collinear magnetic orders are tried wherever a moment survives, and the relaxation keeps the starting symmetry unless such an order lowers it. All this is at 0 K, for perfectly ordered crystals, without zero-point energy, spin–orbit coupling, a Hubbard U or long-range dispersion forces. Here r²SCAN relaxes each crystal first and searches its magnetic orders. B3LYP then relaxes it again on a coarser k-mesh, and its energy is corrected to the usual mesh by the change that r²SCAN shows between the two. In HSE06, where we tested it, that leaves an error of about 2 meV per atom in an insulator, and up to 20 in a metal. Where both functionals give a crystal no moments and a gap of over 0.15 eV, and r²SCAN shows that the coarser mesh displaces its structure, that is corrected in the same way."}, "structure": {"cell": {"a": 7.671, "b": 5.092, "c": 15.635, "beta": 106.63}, "sites": [["Cu", "4e", 0.2064, 0.2385, 0.0671], ["Nb", "4e", 0.0166, 0.7377, 0.1666], ["Nb", "4e", 0.2562, 0.7421, 0.4234], ["Nb", "4e", 0.497, 0.2339, 0.3326], ["O", "4e", -0.009, 0.0555, 0.1005], ["O", "4e", 0.0797, 0.586, 0.7817], ["O", "4e", 0.1452, 0.0593, 0.4459], ["O", "4e", 0.2324, 0.6132, 0.1553], ["O", "4e", 0.2894, 0.0808, 0.8463], ["O", "4e", 0.3515, 0.615, 0.5369], ["O", "4e", 0.4246, 0.0642, 0.224], ["O", "4e", 0.4538, 0.5734, 0.8976]], "relaxed_in": "B3LYP", "starting_structure": "a calculated one from the Materials Project", "before_relaxation": {"space_group": "P2_1/c", "cell": {"a": 7.662, "b": 5.101, "c": 15.563, "beta": 107.17}, "sites": [["Cu", "4e", 0.2339, 0.2418, 0.0778], ["Nb", "4e", 0.0171, 0.7404, 0.1649], ["Nb", "4e", 0.2486, 0.7458, 0.4241], ["Nb", "4e", 0.492, 0.2355, 0.3327], ["O", "4e", 0.0027, 0.067, 0.0993], ["O", "4e", 0.0844, 0.585, 0.784], ["O", "4e", 0.1484, 0.0722, 0.4522], ["O", "4e", 0.2338, 0.5978, 0.1534], ["O", "4e", 0.2803, 0.0804, 0.8453], ["O", "4e", 0.348, 0.5996, 0.5389], ["O", "4e", 0.4165, 0.0695, 0.2192], ["O", "4e", 0.4578, 0.5749, 0.9]]}}, "values": {"volume_Å3_per_atom": 12.19, "density_g_per_cm3": 5.34, "formation_energy_eV_per_atom": -2.624, "band_gap_eV": 2.49, "least_direct_gap_eV": 2.52, "magnetic_order": "none"}, "notes_on_the_results": {"notes": ["Relaxed CuNb₃O₈: space group P2_1/c, 48 atoms in the primitive cell, 12.19 Å³ per atom, 5.34 g/cm³", "Neighbours: Cu has 6 O (4 at 2.09 to 2.33 and 2 at 2.68 to 2.69 Å) [CuO₆ octahedron, uneven bonds, angles 67 to 117°; 2 more O at 3.02 to 3.11 Å]. Nb1 and Nb2 have 6 O (5 at 1.83 to 2.10 and 1 at 2.41 to 2.48 Å) [NbO₆ octahedron, uneven bonds, angles 72 to 105°]. Nb3 has 6 O at 1.84 to 2.18 Å [NbO₆ octahedron, uneven bonds, angles 77 to 107°]. O1 and O3 have 2 Nb at 1.90 to 2.06 Å and 1 Cu at 2.09 Å. O2 has 3 Nb (1 at 1.94, 1 at 2.06 and 1 at 2.41 Å, the nearest two 135° apart). O4 and O6 have 2 Nb (1 at 1.83 and 1 at 2.12 to 2.18 Å) and 1 Cu at 2.24 to 2.33 Å. O5 has 3 Nb (1 at 1.92, 1 at 2.10 and 1 at 2.48 Å, the nearest two 134° apart). O7 has 2 Nb at 1.84 and 2.07 Å (137° apart) and 1 Cu at 2.69 Å. O8 has 2 Nb at 1.92 and 1.94 Å (140° apart) and 1 Cu at 2.68 Å. The shortest Nb–Nb distance is 3.32 Å and Cu–Nb 3.42 Å.", "Formation energy: −2.624 eV per atom, from fcc Cu (space group Fm-3m), bcc Nb (space group Im-3m) and O₂ molecules.", "Magnetism: no moments. No lower state with moments came from a search in r²SCAN, or from a start with high spins in B3LYP.", "r²SCAN had relaxed the crystal to 11.56 Å³ per atom.", "Band gap (B3LYP): 2.49 eV, indirect, from a point near k = (0.35, 0.31, −0.44) to a point near k = (0, 0.29, 0). The least direct gap is 2.52 eV, at a point near k = (0, 0.25, 0). On this structure r²SCAN's gap is 0.98 eV, and its least direct gap is 1.01 eV. Here k is in the reciprocal axes of the conventional cell."]}, "run_times": {"this_calculation": ["The learned potential PET-MAD, first guess at the structure, which DFT may not use (48 atoms): 20 s on 4 vCPUs (Intel Xeon).", "r²SCAN single point, 6 runs (48 atoms): from 10 s (24 k-points, light settings) to 30 s (64 k-points) on 16 vCPUs, summing to 2.0 min.", "r²SCAN relaxation (48 atoms, 36 k-points, 7 steps): 29 s on 16 vCPUs (AMD EPYC).", "B3LYP single point, 3 runs (48 atoms): from 48 s (18 k-points) to 76 s (30 k-points) on 32 vCPUs, summing to 3.1 min.", "B3LYP single point, 2 runs (48 atoms, 18 k-points): 3.6 min and 5.1 min (spin-polarised) on 32 vCPUs.", "PBEsol+U single point (48 atoms, 6 k-points, spin-polarised): 45 s on 4 vCPUs (Intel Xeon).", "B3LYP relaxation (48 atoms, 18 k-points, 9 steps): 3.8 min on 32 vCPUs (AMD EPYC).", "r²SCAN single point with band energies, 2 runs (48 atoms, 40 k-points): 47 s (bands at 102 k-points) and 50 s (bands at 55 k-points) on 16 vCPUs.", "B3LYP single point with band energies (48 atoms, 30 k-points, bands at 5 k-points): 1.9 min on 32 vCPUs (Intel Xeon).", "Together these used 11 vCPU-hours."]}}